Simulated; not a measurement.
{"series": "Capture at the levels of As_C–v_C in diamond", "what_changes": "the charge", "about": "These values are gathered from the members' own records, and the series may have further members that aren't given here. A pair of members is compared in the methods that have both. The methods disagree on it if two put it in opposite orders, each by more than any stated margin, and it's otherwise too close to tell if one is within that margin. Signs are counted likewise. A percentage is null where the mean size is within the margin. Agreement between methods doesn't show that they're right.", "quantities": [{"quantity": "the level above the valence band, in eV", "methods_and_checks": ["DFT, in supercells of 120 to 224 sites, with the screened hybrid HSE06, r²SCAN with 1/ε∞ of exact exchange (DD-r²SCAN), the middle-range hybrid HISS and plain r²SCAN. Each has its own band edges and its own curves, along the line between the two charges' minima. A small v is a vacancy. HSE06's levels passed their lab check, missing 55 measured ones, mostly in Si, Ge and GaN, by 0.13 eV on average (10% of the gap), while HISS's and r²SCAN's failed it. HSE06's differences within a host missed by 0.14 eV, nearly their own mean size, its only three in oxides were about 0.4 eV too shallow, and no gate oxide or silicon nitride was checked."], "members": [{"member": "(+1/0)", "note": "Its own record has further notes.", "HSE06": 0.57, "DD-r²SCAN": 0.7, "HISS": 0.81, "r²SCAN": 0.23}, {"member": "(0/-1)", "HSE06": 1.34, "DD-r²SCAN": 1.46, "HISS": 1.54, "r²SCAN": 1.0}], "agreement": {"margin": 0.03, "all methods": {"on_each_member's_sign": {"agree": 2, "disagree": 0}, "on_each_pair's_order": {"agree": 1, "disagree": 0}}, "DD-r²SCAN against HSE06": {"on_each_member's_sign": {"agree": 2, "disagree": 0}, "on_each_pair's_order": {"agree": 1, "disagree": 0}, "mean_difference": 0.125, "mean_absolute_difference_as_percent_of_the_mean_size": 13.1, "mean_absolute_difference_in_changes_between_members_as_percent_of_their_mean_size": 1.3}, "HISS against HSE06": {"on_each_member's_sign": {"agree": 2, "disagree": 0}, "on_each_pair's_order": {"agree": 1, "disagree": 0}, "mean_difference": 0.22, "mean_absolute_difference_as_percent_of_the_mean_size": 23.0, "mean_absolute_difference_in_changes_between_members_as_percent_of_their_mean_size": 5.2}, "r²SCAN against HSE06": {"on_each_member's_sign": {"agree": 2, "disagree": 0}, "on_each_pair's_order": {"agree": 1, "disagree": 0}, "mean_difference": -0.34, "mean_absolute_difference_as_percent_of_the_mean_size": 35.6, "mean_absolute_difference_in_changes_between_members_as_percent_of_their_mean_size": 0.0}}}, {"quantity": "the mean of the two charges' relaxation energies, in eV", "methods_and_checks": ["DFT, in supercells of 120 to 224 sites, with the screened hybrid HSE06, r²SCAN with 1/ε∞ of exact exchange (DD-r²SCAN), the middle-range hybrid HISS and plain r²SCAN. Each has its own band edges and its own curves, along the line between the two charges' minima. A small v is a vacancy. These missed their lab check: 20 in HSE06, mostly in GaN, were too large by 0.17 eV on average (53% of their mean), as an offset and not a factor, though changes within a host were good to 28%."], "members": [{"member": "(+1/0)", "note": "Its own record has further notes. r²SCAN's rests on an extended curve.", "HSE06": 0.09, "DD-r²SCAN": 0.09, "HISS": 0.17, "r²SCAN": 0.05}, {"member": "(0/-1)", "HSE06": 0.08, "DD-r²SCAN": 0.09, "HISS": 0.09, "r²SCAN": 0.05}], "agreement": {"margin": 0.03, "all methods": {"on_each_member's_sign": {"agree": 2, "disagree": 0}, "on_each_pair's_order": {"agree": 0, "disagree": 0, "too_close_to_tell": 1}}, "DD-r²SCAN against HSE06": {"on_each_member's_sign": {"agree": 2, "disagree": 0}, "on_each_pair's_order": {"agree": 0, "disagree": 0, "too_close_to_tell": 1}, "mean_difference": 0.005, "mean_absolute_difference_as_percent_of_the_mean_size": 5.9, "mean_absolute_difference_in_changes_between_members_as_percent_of_their_mean_size": null}, "HISS against HSE06": {"on_each_member's_sign": {"agree": 2, "disagree": 0}, "on_each_pair's_order": {"agree": 0, "disagree": 0, "too_close_to_tell": 1}, "mean_difference": 0.045, "mean_absolute_difference_as_percent_of_the_mean_size": 52.9, "mean_absolute_difference_in_changes_between_members_as_percent_of_their_mean_size": null}, "r²SCAN against HSE06": {"on_each_member's_sign": {"agree": 2, "disagree": 0}, "on_each_pair's_order": {"agree": 0, "disagree": 0, "too_close_to_tell": 1}, "mean_difference": -0.035, "mean_absolute_difference_as_percent_of_the_mean_size": 41.2, "mean_absolute_difference_in_changes_between_members_as_percent_of_their_mean_size": null}}}]}